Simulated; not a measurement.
{"formula": "Ga3AlP4", "space_group": "P-43m", "property": "a dopant's or impurity's charge states, levels and formation energy", "of": {"defect": "Er on Al's site"}, "series": ["Guests on Al's site in Ga3AlP4 (P-43m)", "Er on Al's site in different crystals"], "results": {"r²SCAN": {"method": {"name": "r²SCAN supercell at one k-point, searched from several starting structures in PBEsol, corrected for its size, and set against HSE06's band edges, with the energies of the states that are stable or nearly so from a larger supercell of 96 atoms, with the 4f electrons of Er held in the core, as many as Er³⁺ has", "program": "VASP 6.6.1 for the supercells and the alignment of the band edges, and our DFT code for the host's permittivities, gap in HSE06 and competing phases, with our own scripts for the search, the relaxations and the size correction", "known_error": "As it's run here, against 16 measured levels of s and p elements on a site (12 in Si or Ge), this method was 0.09 eV off on average, or 7% of the gap (34% at worst), where guessing mid-gap is 31% off. That passed our mark. It gave no value for 2 more. The tests of the method as it's run here weren't blind: the calculation, and our rules for which values count, were refined after results on those cases had been seen, though nothing was fitted to them. Any level at which the 4f shell of Er gains or loses an electron is missing, and so is any charge that needs one. Formation energies were checked only for 8 interstitial 3d metals in Si, and were 0.43 eV (16%) from measured ones on average, and mostly too low.", "formation_energies": "They are VASP's, all raised by 0.07 eV, which is our DFT code's difference from it on single points at a charge of 0, each with its own elements. That is because VASP's PAW files here are lighter."}, "values": {"host_band_gap_in_HSE06_eV": 2.29, "stable_charges": [0], "transition_levels": [], "formation_energy_with_fermi_level_at_valence_band_top_eV": {"+1": 2.94, "0": 2.43, "-1": 4.99, "-2": 7.74}, "formation_energy_with_fermi_level_in_mid_gap_eV": 2.43, "growth_for_these_energies": {"favours_the_defect": "most", "chemical_potentials_from_elements_at_0_K_eV": {"Er": -2.61, "Al": -0.44}, "in_equilibrium_with": ["solid AlP from the Materials Project", "solid ErP from the Materials Project"]}}, "bader_charges": {"method": "Bader's partition of r²SCAN's density in our DFT code, on VASP's structures and spins, in units of e. They are usually much smaller than formal charges.", "by_the_cell's_charge": {"0": {"guest": 1.74, "atom_that_it_replaces": 2.21, "nearest_neighbours": [{"element": "P", "count": 4, "mean_charge": -1.13, "in_the_perfect_crystal": -1.24}]}}}, "second_code": {"method": "Our DFT code repeated the stable states in r²SCAN as single points on VASP's structures and spins, with its own PAW files and its own energies of the elements. It then searched each for a lower electronic state, with the spin free and the atoms held. The structures, the band edges, any change in a larger supercell and any hydrogen-like estimate are taken from the first calculation, so those aren't checked.", "formation_energy_from_the_elements_in_mid_gap": {"VASP_eV": 0.19, "dft_eV": 0.26, "difference_as_percent": 39.6}, "search_by_charge": {"0": "It found no state more than 0.05 eV lower."}}}, "HSE06": {"method": {"name": "HSE06 supercell at one k-point, with the atoms relaxed from where r²SCAN left them after a search in PBEsol, and corrected for its size, with r²SCAN's changes of energy in a larger supercell of 96 atoms, with the 4f electrons of Er held in the core, as many as Er³⁺ has", "program": "Our DFT code, after the semilocal runs in VASP 6.6.1, with our own scripts for the search, the relaxations and the size correction", "known_error": "As it's run here, against 18 measured levels of s and p elements on a site (13 in Si or Ge), this method was 0.08 eV off on average, or 9% of the gap (36% at worst), and mostly too high, where guessing mid-gap is 32% off. That passed our mark. The tests of the method as it's run here weren't blind: the calculation, and our rules for which values count, were refined after results on those cases had been seen, though nothing was fitted to them. Any level at which the 4f shell of Er gains or loses an electron is missing, and so is any charge that needs one."}, "values": {"host_band_gap_eV": 2.29, "stable_charges": [0], "transition_levels": []}}, "DD-RSH-CAM": {"method": {"name": "DD-RSH-CAM supercell at one k-point, with the atoms relaxed from where r²SCAN left them after a search in PBEsol, and corrected for its size, with r²SCAN's changes of energy in a larger supercell of 96 atoms, with the 4f electrons of Er held in the core, as many as Er³⁺ has", "program": "Our DFT code, after the semilocal runs in VASP 6.6.1, with our own scripts for the search, the relaxations and the size correction", "known_error": "As it's run here, against 16 measured levels of s and p elements on a site (13 in Si or Ge), this method was 0.10 eV off on average, or 10% of the gap (42% at worst), and mostly too high, where guessing mid-gap is 31% off. That passed our mark. It gave no value for 2 more. The tests of the method as it's run here weren't blind: the calculation, and our rules for which values count, were refined after results on those cases had been seen, though nothing was fitted to them. Any level at which the 4f shell of Er gains or loses an electron is missing, and so is any charge that needs one."}, "values": {"host_band_gap_eV": 2.38, "stable_charges": [0], "transition_levels": []}}}, "agreement": "The functionals r²SCAN, HSE06 and DD-RSH-CAM agree that this defect stays neutral, with no donor or acceptor level. These results aren't independent: the hybrids start from r²SCAN's structures and spins, or from each other's, and try no other charge, and r²SCAN takes HSE06's band edges.", "formation_energy_from_the_elements_in_mid_gap": {"about": "The guest comes from its element at 0 K, and any atom that it replaces returns to its own, so no compound limits their chemical potentials. The Fermi level is in the middle of HSE06's gap, and each method has its own lowest charge there. The elements have r²SCAN's structures and magnetic orders in each method, but for weak moments and moves worth under 0.05 eV, and any change that r²SCAN found in a larger supercell is added in each. Unless it's noted otherwise, the r²SCAN and rev-vdW-DF2 values are VASP's, shifted by our DFT code's difference from it on single points in r²SCAN. The HSE06 value comes from the same code and supercells as its levels, with no dispersion forces. The rev-vdW-DF2 value comes from single points in VASP on r²SCAN's structures and spins, at each charge within 0.5 eV of the lowest in r²SCAN. HSE06's and rev-vdW-DF2's formation energies haven't been checked against measurements. The 4f electrons of Er are held in the core, in the metal too, which may move all these values alike by some tenths of an eV.", "r²SCAN": {"program": "VASP, shifted towards our DFT code", "charge": 0, "energy_eV": 0.26}, "HSE06": {"program": "our DFT code", "charge": 0, "energy_eV": 0.33, "by_charge_with_fermi_level_at_valence_band_top_eV": {"0": 0.33}}, "rev-vdW-DF2": {"program": "VASP, shifted towards our DFT code", "charge": 0, "energy_eV": 0.58}, "agreement": {"on_the_sign": "they agree", "spread_eV": 0.32, "spread_as_percent_of_the_mean_size": 82}}, "explaining_quantities": {"about": "These are for the first supercell, and the charges that came out stable, except those whose energy is only an estimate. Each functional relaxes from the last one's structure, and stops once it's predicted to gain under 8 meV more (16 in r²SCAN, after its first step), so distances may be a few hundredths of an Å off its own minimum, or still the last one's. One k-point can split bonds that should be equal, by as much as 6% for a soft centre in a narrow gap, and so a splitting of that size doesn't show a real distortion. A guest's move off its site may be false too. Orbitals are Kohn–Sham ones at the supercell's one k-point, which misses the band edges, and count from that functional's own valence-band top with no correction for the cell's charge, so they aren't transition levels. The nearest atoms needn't all be bonded.", "host_band_edges_on_r²SCAN's_structure_with_the_mean_potentials_aligned": {"r²SCAN": {"valence_band_top_eV": 0.0, "conduction_band_bottom_eV": 1.89}, "HSE06": {"valence_band_top_eV": -0.26, "conduction_band_bottom_eV": 2.03}}, "host_static_permittivity_in_r²SCAN_principal_values": [10.9, 10.9, 10.9], "r²SCAN": {"moments_and_shares": "within VASP's atomic spheres", "nearest_atoms_of_the_replaced_atom_Å": {"P": [2.36, 2.36, 2.36, 2.36]}, "by_charge": {"0": {"no_atom_moved_in_this_functional": true, "nearest_atoms_Å": {"P": [2.6, 2.6, 2.61, 2.61]}, "guest_off_its_site_Å": 0.04, "largest_move_of_a_host_atom_Å": 0.26, "the_cell's_moment_μB": 0, "highest_filled_orbital": {"eV": -0.48, "percent_on_the_guest": 19}, "lowest_empty_orbital": {"eV": 2.05, "percent_on_the_guest": 20}}}}, "HSE06": {"moments_and_shares": "Hirshfeld's and Voronoi's, in our DFT code", "nearest_atoms_of_the_replaced_atom_Å": {"P": [2.36, 2.36, 2.36, 2.36]}, "by_charge": {"0": {"nearest_atoms_Å": {"P": [2.63, 2.63, 2.63, 2.63]}, "guest_off_its_site_Å": 0.03, "largest_move_of_a_host_atom_Å": 0.28, "the_cell's_moment_μB": 0, "highest_filled_orbital": {"eV": -0.54, "percent_on_the_guest": 6}, "lowest_empty_orbital": {"eV": 2.48, "percent_on_the_guest": 6}}}}, "DD-RSH-CAM": {"moments_and_shares": "Hirshfeld's and Voronoi's, in our DFT code", "nearest_atoms_of_the_replaced_atom_Å": {"P": [2.35, 2.35, 2.35, 2.35]}, "by_charge": {"0": {"nearest_atoms_Å": {"P": [2.62, 2.62, 2.62, 2.62]}, "guest_off_its_site_Å": 0.03, "largest_move_of_a_host_atom_Å": 0.28, "the_cell's_moment_μB": 0, "highest_filled_orbital": {"eV": -0.53, "percent_on_the_guest": 6}, "lowest_empty_orbital": {"eV": 2.61, "percent_on_the_guest": 6}}}}}, "structure": {"host": {"relaxed_in": "r²SCAN", "relaxed_by": "our DFT code", "cell": {"a": 5.459}, "sites": [["Ga", "3c", 0, 0.5, 0.5], ["Al", "1a", 0, 0, 0], ["P", "4e", 0.25, 0.25, 0.25]], "starting_structure": "an ordered model of a disordered alloy, made by putting other elements into a structure from the Materials Project or the Crystallography Open Database and relaxing it with the learned potential PET-OMat"}, "defect_in_r²SCAN": {"supercell_vectors_Å": [[-5.459, -5.459, 5.459], [-5.459, 5.459, 5.459], [-5.459, 0.0, -10.919]], "the_16_nearest_atoms_from_the_guest_by_charge_Å": {"0": [["P", 1.52, 1.49, 1.51], ["P", -1.5, 1.48, -1.53], ["P", -1.48, -1.55, 1.48], ["P", 1.48, -1.54, -1.5], ["Ga", -2.76, -0.05, 2.74], ["Ga", 0.01, 2.75, 2.77], ["Ga", -2.78, 2.75, -0.02], ["Ga", 2.77, -0.05, -2.76], ["Ga", 2.79, 2.75, -0.01], ["Ga", 0.0, 2.75, -2.79], ["Ga", 2.78, -0.03, 2.77], ["Ga", -2.77, -0.03, -2.79], ["Ga", 0.01, -2.82, 2.77], ["Ga", 2.77, -2.82, -0.01], ["Ga", -2.77, -2.82, -0.01], ["Ga", 0.0, -2.82, -2.79]]}}}, "notes": {"on all the methods": ["Charges from +2 to −4 were calculated, in a supercell of 48 atoms whose images lie 9.5 Å apart. There, at one mean-value k-point, away from Γ, VASP relaxed 32 defect structures with PBEsol, and then, with r²SCAN, the best at each charge that the defect held. A relaxation stops, often at its first step in the second functional, once it is predicted to gain under 4 meV more in the first or 8 meV in the second (16 after its first step), and that gain is counted. One that runs out of steps may have up to 50 meV left. The size correction (after Kumagai and Oba) uses a static permittivity of 10.9. Of the structures in PBEsol, 8 began from random distortions, at charges of 0 and −1. Where PBEsol left other forms near the best there, the lowest few were relaxed in r²SCAN too. That stage found no clearly lower state that is counted.", "The 4f electrons of Er are held in the core, so any band edge, level or trapping that they would bring is left out.", "An electron that might trap itself beside it wasn't sought.", "Only the nearest neighbours are listed, so longer bonds may be left out.", "Every value leaves out spin–orbit coupling, which in r²SCAN narrows the host's gap by 0.02 eV (1%).", "The host was relaxed with its symmetry kept. On a coarser k-mesh that both codes took, VASP's gap with the supercell's PAW files differs from our DFT code's in HSE06 by +0.000 eV (+0.0%), and in DD-RSH-CAM by +0.007 eV (+0.3%).", "DD-RSH-CAM's share of exact exchange comes from the electronic permittivity in r²SCAN, and wasn't made self-consistent. Fitted to the screening in the random-phase approximation on r²SCAN's bands, its inverse range is 1.25 Å⁻¹.", "The search can still miss a lower structure. In 91 settled defects of a random sample, twelve further random starting structures at each charge that they held lowered the least energy at some Fermi level by over 0.1 eV in 11, in r²SCAN's first supercell. The median of those falls was 0.4 eV (17% of the gap), and the largest 1.9 eV. Counting unstable charges too, 27 of 424 states fell by over 0.1 eV. This record's values include no such further random structures.", "To scale any error here, 0.1 eV is 4.4% of this crystal's gap in HSE06. The tests and other runs of ours that the methods' notes cite mostly used earlier builds of the programs."], "on r²SCAN": ["Aligned by the mean electrostatic potential, HSE06's valence-band top lies 0.26 eV below r²SCAN's, and its conduction-band bottom 0.14 eV above r²SCAN's, whose gap is 1.89 eV with the supercell's settings. Unless it is said below, a deep level stays put while those edges move, so its depth changes by that edge's shift.", "With r²SCAN, VASP also relaxed the states that are stable or nearly so in a larger supercell, of 96 atoms whose images lie 13.4 Å apart, and corrected them likewise. That changed their energies by +0.05 eV at 0 and +0.09 eV at −1. The results include those changes, while the structures are the first cell's. Any other charge takes the change of the nearest one that was repeated. Counting from the valence-band top, the first cell alone gave no level in the gap.", "The defect is neutral at every Fermi level, with no level in the gap. No negative state was found to be stable in the gap (though the crossing (0/−1) lies only 0.28 eV inside the conduction band).", "At a charge of 0, it has 4 P at 2.61 Å, where Al had 4 P at 2.36 Å.", "These energies put the crystal 3 meV per atom above its competing phases of other formulas, which is within the functional's error, so it is taken as level with them, which narrows the chemical potentials' range or fixes them.", "With the Fermi level at the valence-band top, the formation energy is 3.53 eV at a charge of +2, 10.73 eV at −3 and 13.92 eV at −4. By these runs those charges are never stable, and in a larger cell the defect may not keep them.", "At a charge of +1, −1 and −2, where it isn't stable, the last carriers may be the band's own, which only so small a cell holds near the defect.", "The chemical potentials rest on energies at 0 K in r²SCAN, by our DFT code, of the elements, the host and any competing phases, each relaxed within its symmetry and searched for lower magnetic states in small cells. Those phases were picked from lists of known and predicted crystals by earlier calculations and learned potentials' estimates, so one may have been missed. Unmeasured cells that seem to be only the host with a little of the guest weren't counted.", "The formation energy depends only on the difference between the two chemical potentials, and other pairs may give the same.", "In our DFT code's runs too the 4f electrons of Er were held in the core, which can put a potential that is counted from the metal some tenths of an eV off."], "on HSE06": ["Our DFT code then relaxed the perfect cell and seven of the defect's structures in HSE06, on the same lattice. The perfect cell's atoms hardly moved. The valence-band top and the gap of 2.29 eV are HSE06's by our DFT code for the crystal's own cell, whose atoms were relaxed likewise, but on a k-mesh and with its symmetry kept. That hardly changed the gap.", "At each structure's end our DFT code searched for a lower electronic state, with the net spin free. The atoms were held in that search, so it can miss a state that is lower only once they have moved. For the states that count it found none more than 0.03 eV lower.", "With r²SCAN, VASP also relaxed the states that are stable or nearly so in a larger supercell, of 96 atoms whose images lie 13.4 Å apart, and corrected them likewise. That changed their energies by +0.05 eV at 0 and +0.09 eV at −1. HSE06 wasn't run in that cell, and its energies at those charges are given the same changes. Any other charge takes the change of the nearest one that was repeated.", "The defect is neutral at every Fermi level, with no level found in the gap. No positive state was found to be stable in the gap (though the crossing (+1/0) lies only 0.41 eV inside the valence band). No negative state was found to be stable in the gap (though the crossing (0/−1) lies only 0.20 eV inside the conduction band).", "Counting from the valence-band top, the study from r²SCAN's energies, in the same gap, has no level in the gap.", "At a charge of 0, it has 4 P at 2.63 Å, where Al had 4 P at 2.36 Å.", "In HSE06 some of the charge is in a band at a charge of −2, −3 and −4, so those are left out.", "The defect's own relaxation in HSE06 gained 0.02 eV at +2, 0.02 eV at +1, 0.01 eV at 0 and 0.01 eV at −1."], "on DD-RSH-CAM": ["Our DFT code then relaxed the perfect cell and seven of the defect's structures in DD-RSH-CAM, on the same lattice. The perfect cell's atoms moved by up to 0.01 Å, which gained 0.01 eV, and the defect's structures were given the same moves beforehand. The valence-band top and the gap of 2.38 eV are DD-RSH-CAM's by our DFT code for the crystal's own cell, whose atoms were relaxed likewise, but on a k-mesh and with its symmetry kept. That widened the gap by 0.01 eV. DD-RSH-CAM's share of exact exchange falls from 100% at short range to 11% at long range, which is the inverse of the crystal's electronic permittivity, and is half way between at 0.4 Å.", "At each structure's end our DFT code searched for a lower electronic state, with the net spin free. The atoms were held in that search, so it can miss a state that is lower only once they have moved. For the states that count it found none more than 0.03 eV lower.", "With r²SCAN, VASP also relaxed the states that are stable or nearly so in a larger supercell, of 96 atoms whose images lie 13.4 Å apart, and corrected them likewise. That changed their energies by +0.05 eV at 0 and +0.09 eV at −1. DD-RSH-CAM wasn't run in that cell, and its energies at those charges are given the same changes. Any other charge takes the change of the nearest one that was repeated.", "The defect is neutral at every Fermi level, with no level found in the gap. No positive state was found to be stable in the gap (though the crossing (+1/0) lies only 0.29 eV inside the valence band). No negative state was found to be stable in the gap (though the crossing (0/−1) lies only 0.16 eV inside the conduction band).", "Counting from the valence-band top, the study from r²SCAN's energies, in HSE06's gap of 2.3 eV, has no level in the gap.", "At a charge of 0, it has 4 P at 2.62 Å, where Al had 4 P at 2.35 Å.", "In DD-RSH-CAM some of the charge is in a band at a charge of −2, −3 and −4, so those are left out.", "The defect's own relaxation in DD-RSH-CAM gained 0.03 eV at +2, 0.03 eV at +1, 0.01 eV at 0 and 0.02 eV at −1."]}, "run_times": ["HSE06 single point, with a search for lower states, in our DFT code (48 atoms): 141 s on 8 vCPUs (Intel Xeon).", "HSE06 relaxation, with a search for lower states, in our DFT code, 8 runs (48 atoms): 69 to 1,361 s each on 8 vCPUs (Intel Xeon).", "HSE06 band edges of the host in our DFT code, 2 runs (8 atoms): 10 s each on 16 vCPUs (AMD EPYC).", "HSE06 relaxation of the host's own cell in our DFT code (8 atoms): 9 s on 8 vCPUs (AMD EPYC).", "DD-RSH-CAM single point, with a search for lower states, in our DFT code (48 atoms): 514 s on 8 vCPUs (Intel Xeon).", "DD-RSH-CAM relaxation, with a search for lower states, in our DFT code, 8 runs (48 atoms): 118 to 2,137 s each on 8 vCPUs (AMD EPYC, Intel Xeon).", "DD-RSH-CAM band edges of the host in our DFT code, 2 runs (8 atoms): 17 to 19 s each on 16 vCPUs (Intel Xeon).", "DD-RSH-CAM relaxation of the host's own cell in our DFT code (8 atoms): 35 s on 8 vCPUs (Intel Xeon).", "HSE06 single point of a reference in our DFT code, 2 runs (1 to 2 atoms): 11 to 21 s each on 8 vCPUs (AMD EPYC).", "r²SCAN single point, with a search for lower states, in our DFT code, 2 runs (48 atoms): 28 to 33 s each on 8 vCPUs (AMD EPYC).", "r²SCAN single point of a reference in our DFT code, 2 runs (1 to 2 atoms): 3 to 5 s each on 8 vCPUs (AMD EPYC)."]}